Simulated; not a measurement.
{"formula": "Sc4SiTe3", "space_group": "P2/c", "property": "band gap", "method": {"name": "HSE06, without phonons or spin–orbit coupling, but for the values that name the coupling", "program": "dft", "known_error": "In our tests HSE06 closed several narrow gaps, of up to 0.3 eV, and an optical one of 0.75 eV. A zero can also be false where the real crystal has a lower symmetry."}, "notes": ["The calculation keeps the crystal's symmetry, so it could miss a gap that needs orbitals or charges to order, or atoms to pair."], "structure": {"cell": {"a": 7.151, "b": 8.225, "c": 7.041, "beta": 109.16}, "sites": [["Sc", "4g", 0.2177, 0.1111, 0.0017], ["Sc", "4g", 0.2286, 0.3428, 0.4744], ["Si", "2e", 0, 0.1166, 0.25], ["Te", "2e", 0, 0.619, 0.25], ["Te", "2f", 0.5, 0.3802, 0.25], ["Te", "2f", 0.5, 0.8774, 0.25]], "relaxed_in": "r²SCAN", "starting_structure": "a calculated one from the Alexandria database"}, "values": {"band_gap_eV": 0.0, "band_gap_with_spin_orbit_eV": 0.0}, "ground_state": {"method": "r²SCAN", "program": "dft", "energy_above_hull_meV_per_atom": 5, "band_gap_eV": 0.0, "band_gap_with_spin_orbit_eV": 0.0, "magnetic_order": "none"}, "notes_on_the_results": {"notes": ["When HSE06 is made self-consistent with spin–orbit coupling, there is still no gap."]}, "run_times": {"this_property": ["HSE06 single point with band energies (16 atoms, 40 k-points, bands at 9 k-points): 3.8 min on 32 vCPUs (AMD EPYC).", "r²SCAN+SOC single point with band energies (16 atoms, 72 k-points, with a search for the band edges over many further k-points): 37 s on 16 vCPUs (AMD EPYC).", "HSE06+SOC single point with band energies (16 atoms, 40 k-points, bands at 3 k-points): 3.7 h on 16 vCPUs (AMD EPYC).", "Together these used 62 vCPU-hours."]}}